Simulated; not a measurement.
{"formula": "Y6Fe2Sn", "space_group": "Immm", "property": "electric field gradients and quadrupole couplings", "method": {"name": "r²SCAN", "program": "dft", "known_error": "In our tests on 74 crystals, none a known magnet or with a U, 83 quadrupole couplings lay typically 10% from the measured ones, but small ones can be far off, and in four salts with nearly degenerate d orbitals Fe's Mössbauer splittings were mostly 1.6 to 3 times too large."}, "notes": ["The gradients are for atoms at rest. Vzz is the tensor's principal value of largest size. A site's number counts its element's sites in the structure's order.", "Spin–orbit coupling is left out, which can move the gradients at and beside Sn. In our tests it moved some heavy elements' by next to nothing, and Bi's in Bi₂Se₃ by over half.", "The gradients are those of the magnetic state, whose order, uneven filling of the orbitals or slight distortion can give a site a gradient or an asymmetry that the structure's symmetry forbids. Where it makes a site's atoms differ, the largest is given.", "The remaining notes are on the crystal's structure and ground state.", "r²SCAN puts the magnetic metals Cr, Fe and Co too low in energy beside many of their compounds, so one that has been made can seem unstable, most of all where that element is among its competing phases.", "r²SCAN can give a metal moments that are too large, or that the real one lacks, and can choose the wrong order."], "caution": "Some of these results are doubtful; see the notes after them.", "structure": {"cell": {"a": 9.665, "b": 9.734, "c": 10.13}, "sites": [["Y", "8l", 0, 0.2879, 0.2323], ["Y", "8m", 0.2019, 0, 0.1852], ["Y", "8n", 0.2836, 0.3143, 0], ["Fe", "4g", 0, 0.1159, 0], ["Fe", "4i", 0, 0, 0.3915], ["Sn", "2b", 0, 0.5, 0.5], ["Sn", "2d", 0.5, 0, 0.5]], "relaxed_in": "r²SCAN", "starting_structure": "a calculated one from the Alexandria database"}, "values": {"sites": {"Y1": {"Vzz_1e21_V_per_m2": -3.8, "asymmetry": 0.87}, "Y2": {"Vzz_1e21_V_per_m2": -2.57, "asymmetry": 0.25}, "Y3": {"Vzz_1e21_V_per_m2": -8.25, "asymmetry": 0.58}, "Fe1": {"Vzz_1e21_V_per_m2": 3.39, "asymmetry": 0.72, "Vzz_axis": "along c"}, "Fe2": {"Vzz_1e21_V_per_m2": -2.47, "asymmetry": 0.63, "Vzz_axis": "along b"}, "Sn1": {"Vzz_1e21_V_per_m2": 4.83, "asymmetry": 0.64}, "Sn2": {"Vzz_1e21_V_per_m2": -2.46, "asymmetry": 0.6}}}, "ground_state": {"method": "r²SCAN", "program": "dft", "energy_above_hull_meV_per_atom": 70, "magnetic_order": "ferromagnetic", "kind_of_order_is_decided_in_this_method": false}, "notes_on_the_results": {"notes": ["By Löwdin's projections, Fe1's d orbitals hold 6.78 electrons, and dxy + dx²−y² − (dxz + dyz)/2 − dz² is +0.02, with z along the axis of Vzz; Fe2's d orbitals hold 6.82 electrons, and dxy + dx²−y² − (dxz + dyz)/2 − dz² is +0.06, with z along the axis of Vzz. These counts move charge from anions to cations, so they compare only between sites with like neighbours, and to about 0.03 electron. A positive imbalance makes Vzz more positive, but uneven p orbitals, which aren't counted, often outweigh it.", "At Y1, Y2, Y3, Sn1 and Sn2, a coarser mesh of k-points may change the gradient by up to a quarter, or by 0.04 × 10²¹ V/m² where it is small.", "Where the asymmetry is near 1, Vzz's sign and axis say little.", "The remaining notes are on the crystal's structure and ground state.", "The crystal's relaxation moved far from the starting structure.", "The magnetic order is undecided, since the lowest states are too close to rank with confidence."]}, "run_times": {"this_property": ["r²SCAN single point with electric field gradients, 2 runs (18 atoms, spin-polarised): 49 s (192 k-points) and 87 s (500 k-points) on 16 vCPUs (AMD EPYC).", "r²SCAN single point (18 atoms, 192 k-points, spin-polarised): 1.7 min on 16 vCPUs (AMD EPYC).", "Together these used 63 vCPU-minutes."]}}